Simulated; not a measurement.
{"step": "C2H5* → CH3CH* + H*", "face": "Al₃Sc(111)", "about": "Part of a network of reactions for the thermal atomic layer deposition of Al3Sc on itself. The slab was cut from the crystal at rev-vdW-DF2's lattice (a = 4.094 Å), and is 7.3 Å thick, with its lowest 50% of atoms held and Al and Sc outermost. In rev-vdW-DF2 it had the lowest surface energy of 9 endings of 5 low-index faces that aren't polar, each in its smallest cell, at chemical potentials midway between those of the film's equilibria with its two neighbouring solids. In rev-vdW-DF2's tests of this slab with Cl, CO and an adatom, a finer k-mesh than the energies' moved an energy of adsorption by up to 0.03 eV (2.3%), a wider cell (where the site was the same) by 0.04 eV (2.8%), and more held layers by 0.11 eV (7.6%), where the percentages are of those energies' mean size.", "method": "Plane-wave PAW DFT in our DFT code. rev-vdW-DF2 made the structures and vibrations, from starts that learned potentials proposed, and r²SCAN+rVV10, optB88-vdW and RPBE are single points on those structures. optB88-vdW is close kin to rev-vdW-DF2, so their agreement shows little, and RPBE has no dispersion, so it binds large fragments too weakly. A star marks what is adsorbed. Each fragment is alone in its cell on a clean face, where a film that grows is crowded and rough. Energies are electronic, with no zero-point energy unless they say so. The slab is Al48Sc16, with its lowest 32 atoms held, in a cell of 1.16 nm² by 25 Å, with a dipole correction. Its k-mesh is 2×2 shifted for structures and 3×3 shifted for energies, which are extrapolated from a Gaussian smearing of 0.2 eV. Each energy had a search for lower electronic states. rev-vdW-DF2's also tested for a magnet, and the other methods have spin only where it found one. Wavenumbers are with the slab held still, so by the reduced mass the stretch of a bond to one of its atoms is too low, by up to about half where that atom is much the lighter. Reactants and products are each at their lowest found, and apart, from runs that aren't among those timed here. Atoms count as bonded within 1.22 times the sum of their covalent radii plus 0.1 Å, and hollows of different stacking aren't told apart.", "search": "The learned potential PET-MAD began 18 scans and 40 guesses with the bonds half made, and refined the lowest, which it also tried at 24 other places. Another learned potential climbed from 32 copies of the lowest tops. DFT tried 3 of the lowest paths, and a lower one may exist. Moves between sites and conformers are taken to be faster than the step. One calculator jumped between all these structures, which is the likely cause of any warning on its trajectory's energy.", "known_errors": ["Against 15 barriers of small molecules on Ru, Rh, Ir and NiAl, derived from measurements (three are those of functionals that match molecular beams, one of them RPBE), the mean absolute error was 0.41 eV (46% of the mean size) in rev-vdW-DF2, 0.50 (55%) in r²SCAN+rVV10, 0.35 (39%) in optB88-vdW and 0.16 (18%) in RPBE. On average rev-vdW-DF2 put the 7 from the gas 0.56 eV (77%) too low, the 5 splittings on the surface 0.29 eV (31%) too low and the 3 recombinations 0.28 eV (22%) too high. In rev-vdW-DF2, 29 differences between them of over 0.2 eV (0.87 on average) were 58% off, and 86% had the right sign. So rev-vdW-DF2 missed our pass mark (0.2 eV and 25%, with differences under 50% off and 85% right in sign). RPBE met it. Trends between faces are barely tested. No measured case had a halogen, a precursor or a large ligand, or was on Mo or a silicide.", "A random 162 steps were searched again on PET-MAD alone, about three times as hard and from another seed. In rev-vdW-DF2 its top was over 0.1 eV lower (about 14% of a typical barrier) in 24, and that much higher in 11. Only 10 of the lower ones were converged saddles that lead to the products, and those were at most 0.5 eV lower.", "As a test of the program alone, VASP made r²SCAN+rVV10 single points on the same structures for 1099 steps of smaller fragments without spin. Its barriers differed from our DFT code's by a mean 0.004 eV (0.6% of their mean size), and by at most 0.03."], "outcome": "The top is a saddle that was converged on DFT's forces, with a negative curvature along its mode. DFT relaxations from its two sides gave the structures before and after it. Those could stop at 0.05 eV/Å, so either may be a shelf and no true minimum.", "top_above_the_reactants_eV": {"rev-vdW-DF2": 0.89, "r²SCAN+rVV10": 0.94, "optB88-vdW": 0.93, "RPBE": 1.0, "range": "0.11 eV, 12% of their mean size (0.05 eV without RPBE)"}, "reaction_energy_eV": {"rev-vdW-DF2": -0.35, "r²SCAN+rVV10": -0.41, "optB88-vdW": -0.37, "RPBE": -0.22, "range": "0.19 eV, 56% of their mean size (0.06 eV without RPBE)", "signs": "agree"}, "rates": {"about": "By transition-state theory, at kT/h over the highest in free energy of the top and the two sides, with no tunnelling, diffusion or count of equivalent paths. Where two fragments meet, a constant is per site, and is to be multiplied by both coverages. The adsorbate's atoms vibrate harmonically on a rigid slab, with imaginary modes and those under 50 cm⁻¹ raised to that, which understates the entropy of what is loosely bound.", "°C": [200, 300, 400], "forward": {"rev-vdW-DF2_zero_point_change_to_the_top_eV": -0.16, "rev-vdW-DF2_prefactor_over_the_top_at_300_°C_per_s": "5.2e+12", "log10_rate_constant_per_s": {"rev-vdW-DF2": [4.8, 6.2, 7.3], "r²SCAN+rVV10": [4.4, 5.9, 7.0], "optB88-vdW": [4.5, 6.0, 7.0], "RPBE": [3.7, 5.4, 6.5], "range": [1.1, 0.8, 0.8], "range_without_RPBE": [0.4, 0.3, 0.3]}}, "backward": {"rev-vdW-DF2_zero_point_change_to_the_top_eV": -0.02, "rev-vdW-DF2_prefactor_over_the_top_at_300_°C_per_s": "1.5e+13", "log10_rate_constant_per_s": {"rev-vdW-DF2": [0.1, 2.4, 4.1], "r²SCAN+rVV10": [-0.9, 1.6, 3.3], "optB88-vdW": [-0.4, 2.0, 3.7], "RPBE": [0.4, 2.7, 4.3], "range": [1.3, 1.1, 1.0], "range_without_RPBE": [1.0, 0.8, 0.8]}}}, "in_rev-vdW-DF2": {"apart": {"C2H5*": "C to 1 Al and 1 Sc; C to 1 Sc", "CH3CH*": "C to 2 Al and 1 Sc; C to 1 Sc; H to 1 Sc", "H*": "H to 2 Al and 1 Sc"}, "along_the_path": {"before": {"eV_against_the_top_on_the_structures_mesh": -0.78, "parting_C1–H2_Å": 1.12, "bonded": "C to 1 Al and 1 Sc"}, "top": {"eV_against_the_top_on_the_structures_mesh": 0.0, "parting_C1–H2_Å": 1.61, "bonded": "C to 2 Al and 1 Sc; H to 1 Al and 1 Sc; C to 1 Sc; H to 1 Sc"}, "after": {"eV_against_the_top_on_the_structures_mesh": -1.15, "parting_C1–H2_Å": 3.24, "bonded": "C to 2 Al and 1 Sc; H to 2 Al and 1 Sc; C to 1 Sc; H to 1 Sc"}}, "at_the_top": {"bonds_to_the_slab_Å": {"C1–Al(s)": [2.11, 2.5], "C1–Sc(s)": [2.27], "H2–Al(s)": [1.92], "H2–Sc(s)": [1.99], "C4–Sc(s)": [2.69], "H7–Sc(s)": [2.28]}, "own_bonds_Å": {"C1–H3": 1.1, "C1–C4": 1.52, "C4–H5": 1.1, "C4–H6": 1.1, "C4–H7": 1.12}, "bader_charge_e": -1.43, "bader_charges_e": {"C1": -0.94, "H2": -0.5, "H3": 0.03, "C4": -0.01, "H5": 0.03, "H6": 0.02, "H7": -0.05}, "work_function_eV": {"clean": 4.43, "with_it": 4.04}, "d_band_centre_of_the_bonded_atoms_when_clean_eV": 1.95, "largest_move_of_a_slab_atom_Å": 0.23, "wavenumbers_cm-1": "1121i 121 148 231 248 312 429 735 916 931 967 1070 1184 1265 1364 1377 1463 2716 2942 2950 2995", "structure_Å": "C1 0.00 0.00 1.44; H2 -1.41 0.63 0.99; H3 -0.39 -0.91 1.93; C4 0.29 1.07 2.49; H5 1.25 0.88 2.99; H6 -0.51 1.15 3.24; H7 0.41 2.11 2.07; Sc(s) -0.11 1.66 -0.11; Al(s) -1.68 -0.86 -0.19; Al(s) 1.40 -0.78 0.06"}}, "run_times": ["a search for a fragment's poses with the learned potential PET-MAD (71 atoms): 162 s on 16 vCPUs (AMD EPYC).", "a search for a step's saddles with the learned potential PET-MAD (71 atoms): 1,025 s on 16 vCPUs (AMD EPYC).", "rev-vdW-DF2 search for a saddle and its ends in our DFT code, with the learned potential PET-MAD choosing the steps (71 atoms): 691 s on 16 vCPUs (AMD EPYC).", "rev-vdW-DF2 relaxation of a slab in our DFT code (64 atoms): 17 s on 16 vCPUs (AMD EPYC).", "rev-vdW-DF2 single point on a slab in our DFT code, with a search for lower electronic states, 3 runs (64 to 71 atoms): 14 to 253 s each on 16 vCPUs (AMD EPYC).", "r²SCAN+rVV10 single point on a slab in our DFT code, with a search for lower electronic states, 2 runs (64 to 71 atoms): 59 to 111 s each on 16 vCPUs (AMD EPYC).", "optB88-vdW single point on a slab in our DFT code, with a search for lower electronic states, 2 runs (64 to 71 atoms): 23 to 39 s each on 16 vCPUs (AMD EPYC, Intel Xeon).", "RPBE single point on a slab in our DFT code, with a search for lower electronic states, 2 runs (64 to 71 atoms): 12 to 32 s each on 16 vCPUs (AMD EPYC).", "searches for saddles and their ends with a learned potential, and not DFT (71 atoms): 21 s on one shared H100.", "rev-vdW-DF2 force constants of an adsorbate by finite differences in our DFT code, 2 runs (71 atoms): 202 to 270 s each on 16 vCPUs (AMD EPYC)."]}